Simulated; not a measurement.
{"property": "binding of a point defect to a dislocation", "host": "SiC", "host_structure": "zinc-blende", "dislocation": "30° Shockley partial", "burgers_vector": "1/6⟨112⟩, 1.78 Å long", "line": "⟨110⟩", "glide_plane": "{111}", "core": "C core", "form": "glide set, with its core atoms paired along the line", "defect": "W in place of Si", "series": ["Substitutes for Si, and its vacancy, at the 30° Shockley partial (C core) in 3C-SiC, by defect", "W in place of Si at the dislocations of 3C-SiC, by dislocation"], "definition": "The defect's energy in the perfect crystal less that at its best place found at the core, each over the same cell without it, so that a positive value means attraction. The defect is defined by the atoms added and removed, and may take any shape. The main value has the Fermi level at the middle of each method's own gap, and on each side the charge that HSE06 makes stable there, among those found. The cores' own bands keep their filling.", "cell": "A periodic cell of 576 atoms, 12.3 Å long along the line, has two straight dislocations of opposite sign, joined by a ribbon of intrinsic stacking fault. Each lies 15 Å from the nearest other, and the cell was strained to cancel its mean stress, except along the line. The two cores are chemically unlike. One dislocation takes the defect.", "method": "Plane-wave PAW DFT in our DFT code, at 0 K, with no vibrations or spin–orbit coupling. Every run has a cutoff of 330 eV (the middle of its fade, and below the program's default for many elements) and Gaussian smearing of 0.01 eV. r²SCAN relaxed the structures, at its own lattice. The values in HSE06 and a dielectric-dependent r²SCAN hybrid (15.3% exact exchange, which is 1/ε∞ in r²SCAN) are single points on those. Each supercell's energy follows our DFT code's search for lower electronic states, magnetic ones included. The reference is a perfect supercell of 576 atoms with the same length along the line. Forces are under 0.02 eV/Å, at the k-point (¼, ¼, ¼). Charged cells have Kumagai and Oba's correction, with r²SCAN's static permittivity (a mean of 9.8), and the two cells are aligned by the potential at the atoms farthest from the cores. A charge counts only where our own test finds its carriers bound to the defect, and not spread through the cell or along a core. A carrier that only a hybrid's own relaxation would trap is missed.", "search": "At the core the learned potential PET-MAD made 67 relaxations, from unlike sites and from random leaps. At each charge of the main search another learned potential relaxed 47 starts. DFT relaxed 29 structures: the lowest of those and some sites picked for their strain or bonding, and at other charges its own lowest and some with a bond opened. The perfect crystal was searched likewise, with 4 in DFT.", "known_errors": "This kind of calculation missed its small check against measurements. In Si, r²SCAN binds neutral O 44% and neutral B 90% more strongly than measured, and neutral Au 53% more weakly, though measurements average over sites. A weaker check of sites, mostly against images of nitride alloys, passed with 9 of 10: in eight cases in GaN, AlN and diamond (four from one experiment) r²SCAN puts the solute on the observed side of the core, as its size alone would, and in GaN it picks the dislocation that gathers more Al, but not the one that gathers more Mg. Binding energies in other hosts, and the charge levels, are unchecked. In 15 repeats, a cell with 1.8 times the atoms changed r²SCAN's binding by 0.025 eV (3%) on average, and by up to 0.08 eV (20%) for a charged dopant in GaAs. In 5, a longer line changed it by 0.016 eV (1%) on average. In 29 random cases, two searches from different seeds, one twice as wide and neither with exchanges of atoms, gave main values within 0.05 eV in 25. For a vacancy and an interstitial in SiC they differed by 0.6 and 0.7 eV (19 and 66%). In 6 cases the energy at some charge differed by over 0.1 eV, so the other charges and the levels are less sure. On 67 bindings in 14 semiconductors, r²SCAN in VASP differed by 0.024 eV (2%) on average, and at most by 0.18 eV (43%), for Cu in InP. That leaves out five in which VASP ended in another spin state, and those in which it gave no value. In 58 tests of r²SCAN, PBEsol and RPBE on small cells, these settings gave forces within 0.5% of those at 600 eV with the default cores.", "charge": {"at_the_core": 1, "in_the_perfect_crystal": 1}, "binding_energy_eV": {"r²SCAN": 1.48, "HSE06": 1.17, "dielectric-dependent r²SCAN hybrid": 1.45}, "agreement": "All find attraction. They span 0.31 eV, or 23% of their mean size.", "by_charge": {"+2": {"r²SCAN at the core": "4 C at 1.91–2.04 Å, 0.0 μB", "r²SCAN in the perfect crystal": "4 C at 1.95 Å, 0.0 μB", "binding_eV": {"r²SCAN": 0.75, "HSE06": 0.75}}, "+1": {"r²SCAN at the core": "4 C at 1.84–2.06 Å, 1.0 μB", "r²SCAN in the perfect crystal": "4 C at 1.99 Å, 1.0 μB", "binding_eV": {"r²SCAN": 1.48, "HSE06": 1.17}}, "0": {"r²SCAN at the core": "4 C at 1.85–2.26 Å, 0.0 μB", "r²SCAN in the perfect crystal": "4 C at 2.03 Å, 2.0 μB", "binding_eV": {"r²SCAN": 1.93, "HSE06": 1.71}}, "−1": {"r²SCAN at the core": "4 C at 1.86–2.24 Å, 1.0 μB, and metastable, as freeing carriers to a band gains 0.06 eV", "r²SCAN in the perfect crystal": "not calculated"}, "−2": {"r²SCAN at the core": "leaves electrons in a band", "r²SCAN in the perfect crystal": "leaves electrons in a band"}}, "charge_levels": {"about": "Transitions between the charges that count, in eV above the perfect crystal's valence edge, so with no shallow, hydrogen-like ones. HSE06 has only the charges that r²SCAN makes stable, or nearly so, in or near its gap, at the core or in the crystal. The core's are given only within the window in which the clean core stays neutral, as judged by the clean array's bands and by opening a bond to trap two carriers.", "r²SCAN": {"crystal's_gap": 1.72, "in_the_perfect_crystal": {"+2/+1": 0.81, "+1/0": 1.39}, "window": [0.49, 1.72], "at_the_core": {"+1/0": 0.94}, "binding_eV_with_the_Fermi_level_at_the_window's_ends": [1.16, 1.93]}, "HSE06": {"crystal's_gap": 2.23, "in_the_perfect_crystal": {"+2/+1": 1.1, "+1/0": 1.76}, "window": [0.53, 2.23], "at_the_core": {"+2/+1": 0.67, "+1/0": 1.23, "0/−1": 2.16}, "binding_eV_with_the_Fermi_level_at_the_window's_ends": [0.75, 1.78]}}, "by_place": {"about": "r²SCAN's binding at each unlike place that it relaxed, with the charge 0 there and in the perfect crystal.", "columns": ["x from the core's middle (Å)", "y", "the clean site's volume (% over the crystal's)", "nearest atoms", "binding (eV)"], "rows": [[-1.4, 0.2, 0.7, "4 C at 1.85–2.26 Å, with 0 μB, for 2 in the crystal", 1.93], [-1.7, 0.3, 0.7, "4 C at 1.84–2.07 Å, with 0 μB, for 2 in the crystal", 1.8], [-1.7, 0.3, 10.6, "4 C at 2.00–2.09 Å, with 0 μB, for 2 in the crystal", 1.17], [1.4, 0.3, 10.7, "4 C at 1.99–2.11 Å, with 0 μB, for 2 in the crystal", 1.12], [0.2, 2.7, 6.4, "4 C at 2.00–2.10 Å", 0.85], [0.2, 2.4, 4.5, "4 C at 1.88–2.18 Å, with 0 μB, for 2 in the crystal", 0.38], [1.5, 0.4, -0.3, "4 C at 1.99–2.07 Å, with 0 μB, for 2 in the crystal", 0.14], [-6.4, -7.3, 0.1, "4 C at 2.03 Å", 0.01, "between the dislocations"], [0.7, -4.9, -3.4, "4 C at 1.98–2.03 Å", -0.38]]}, "structures_in_r²SCAN": {"about": "Of the main states. Atoms are given in Å from the guest, with z along the line, and at the core y normal to {111}. The crystal's nearest neighbours are 1.89 Å apart. A Löwdin charge depends on its basis, and suits only a comparison of the two places.", "clean_core": {"period_ang": 6.16, "in_6.16_ang_of_line": {"rings_of_3_4_5_or_7_atoms": {"5": 3}, "atoms_without_their_four_usual_neighbours": {"C bonded to 1 C and 3 Si": 2}}, "shortest_and_longest_bonds_ang": {"Si–C": [1.81, 1.98], "C–C": [1.74, 1.74]}, "least_and_greatest_bond_angle_deg": [89, 128]}, "at_the_core": {"ang_from_the_core's_middle": 1.8, "side": "level with its middle", "clean_site's_Voronoi_volume_percent_over_the_crystal's": 0.7, "clean_site's_neighbours": {"C": 4}, "electron's_potential_energy_at_the_clean_site_over_the_far_atoms'_eV": 0.14, "nearest_atoms": "4 C at 1.84–2.06 Å", "ang_off_its_site": 0.09, "host_atoms_that_moved_over_0.3_bonds": 2, "Lowdin_charge_e": 1.26, "moment_added_to_the_cell_muB": 1.0, "guest's_Hirshfeld_moment_muB": 0.02, "charge_correction_eV": 0.1, "atoms": ["W 0.00 0.00 0.00", "C 1.62 -0.80 -0.35", "C 0.23 1.94 0.33", "C -0.97 -0.69 1.61", "C -0.95 -0.69 -1.69", "Si -0.73 2.53 -1.29", "Si 1.57 -2.64 -0.31", "Si -2.70 0.00 -1.51", "Si -1.05 -2.58 1.43", "Si -2.71 0.02 1.62", "Si -0.01 0.01 3.18", "C -0.21 -3.19 -0.18", "Si 0.01 -0.04 -3.21", "Si -0.72 2.55 1.88", "Si -1.05 -2.58 -1.72", "C 1.57 -0.78 2.79", "Si 3.24 0.00 -0.64", "Si 2.09 2.50 0.58", "C 0.21 1.84 -2.79"]}, "in_the_perfect_crystal": {"nearest_atoms": "4 C at 1.99 Å", "ang_off_its_site": 0.0, "host_atoms_that_moved_over_0.3_bonds": 0, "Lowdin_charge_e": 1.16, "moment_added_to_the_cell_muB": 1.0, "guest's_Hirshfeld_moment_muB": 0.67, "charge_correction_eV": 0.11, "atoms": ["W 0.00 0.00 0.00", "C -0.02 1.99 -0.02", "C 0.94 -0.69 1.61", "C -1.88 -0.65 0.02", "C 0.96 -0.66 -1.61", "Si -0.01 0.00 3.12", "Si -0.01 0.01 -3.12", "Si 1.81 2.54 0.00", "Si -1.79 -2.55 0.00", "Si -0.91 2.55 1.57", "Si 2.71 0.00 1.55", "Si -2.70 0.01 -1.57", "Si 0.90 -2.56 -1.55", "Si -2.72 0.01 1.58", "Si -0.92 2.56 -1.59", "Si 0.90 -2.58 1.56", "Si 2.73 0.01 -1.56"]}}, "run_times": ["r²SCAN relaxation of the host alone in the dipole's cell, with a search for lower electronic states, in our DFT code (576 atoms): 290 s on 16 vCPUs (AMD EPYC).", "a search of a defect's sites and shapes, with the learned potential PET-MAD, 2 runs (576 atoms): 328 to 337 s each on 16 vCPUs (AMD EPYC).", "r²SCAN relaxation of the defect in the dipole's cell, with a search for lower electronic states, in our DFT code, 29 runs (576 atoms): 24 to 140 s each on one H100.", "relaxations with a learned potential, and not DFT, 9 runs (576 atoms): 3 to 12 s each on one shared H100.", "r²SCAN relaxation of the host after the guest has left, in the dipole's cell, with a search for lower electronic states, in our DFT code, 4 runs (576 atoms): 18 to 21 s each on one H100.", "HSE06 single point of the defect in the dipole's cell, with a search for lower electronic states, in our DFT code, 4 runs (576 atoms): 40 to 57 s each on one H100.", "HSE06 single point of the host alone in the dipole's cell, with a search for lower electronic states, in our DFT code (576 atoms): 27 s on one H200.", "r²SCAN relaxation of carriers that the clean core traps, in the dipole's cell, with a search for lower electronic states, in our DFT code, 2 runs (576 atoms): 24 to 25 s each on one H100.", "HSE06 single point of carriers that the clean core traps, in the dipole's cell, with a search for lower electronic states, in our DFT code (576 atoms): 36 s on one H100.", "dielectric-dependent r²SCAN hybrid single point of the defect in the dipole's cell, with a search for lower electronic states, in our DFT code (576 atoms): 44 s on one H100.", "dielectric-dependent r²SCAN hybrid single point of the host alone in the dipole's cell, with a search for lower electronic states, in our DFT code (576 atoms): 38 s on one H200.", "r²SCAN relaxation of the host alone in the perfect supercell, with a search for lower electronic states, in our DFT code (576 atoms): 245 s on 16 vCPUs (AMD EPYC).", "r²SCAN relaxation of the defect in the perfect supercell, with a search for lower electronic states, in our DFT code, 4 runs (576 atoms): 22 to 106 s each on one H100.", "HSE06 single point of the defect in the perfect supercell, with a search for lower electronic states, in our DFT code, 3 runs (576 atoms): 34 to 95 s each on one H100.", "HSE06 single point of the host alone in the perfect supercell, with a search for lower electronic states, in our DFT code (576 atoms): 29 s on one H200.", "dielectric-dependent r²SCAN hybrid single point of the defect in the perfect supercell, with a search for lower electronic states, in our DFT code (576 atoms): 100 s on one H100.", "dielectric-dependent r²SCAN hybrid single point of the host alone in the perfect supercell, with a search for lower electronic states, in our DFT code (576 atoms): 36 s on one H200."]}